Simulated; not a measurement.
{"formula": "C6H15NO8", "space_group": "P2_1", "property": "dielectric response", "method": {"name": "r²SCAN perturbation theory for the field, and r²SCAN+rVV10 finite displacements for the vibrations, at 0 K", "program": "dft"}, "notes": ["Any group that turns in the real crystal, and would add to the static permittivity, is held here in one orientation.", "The indices and the reflectance, at normal incidence, hold well below the gap and above the vibrations, and the polarisability is by Clausius and Mossotti's relation. A single permittivity is a mean over directions, and the single index and the reflectance follow from the mean electronic permittivity. The principal indices are listed lowest first, and the birefringence is their spread.", "Tensors have x along a and y in the plane of a and b, and a Born tensor is that of the atom at its site's listed position, with a row for each direction of the field. An element's sites are numbered in the structure's order.", "The listed frequencies are harmonic, at Γ and transverse, with each degenerate set given once. Stability away from Γ wasn't calculated.", "The static permittivity is for a cell that keeps its shape, so it leaves out any part from a piezoelectric strain.", "The remaining notes are on the crystal's structure and ground state.", "The gap in r²SCAN+rVV10 is typically 20 to 30% too narrow, by our tests."], "caution": "Some of these results are doubtful; see the notes after them.", "structure": {"cell": {"a": 7.382, "b": 7.473, "c": 8.617, "beta": 92.51}, "sites": [["C", "2a", 0.1552, 0, 0.3379], ["C", "2a", 0.2048, 0.1892, 0.2868], ["C", "2a", 0.2917, 0.71, 0.4223], ["C", "2a", 0.2959, 0.6433, 0.9377], ["C", "2a", 0.334, 0.9024, 0.3793], ["C", "2a", 0.3259, 0.8352, 0.8891], ["H", "2a", 0.0552, 0.3545, 0.7391], ["H", "2a", 0.0133, 0.6359, 0.9548], ["H", "2a", 0.0755, 0.0111, 0.4417], ["H", "2a", 0.1252, 0.7165, 0.1127], ["H", "2a", 0.1277, 0.4953, 0.0768], ["H", "2a", 0.1889, 0.8223, 0.6884], ["H", "2a", 0.2457, 0.2467, 0.582], ["H", "2a", 0.2243, 0.116, 0.7263], ["H", "2a", 0.2849, 0.5557, 0.837], ["H", "2a", 0.3145, 0.4579, 0.3576], ["H", "2a", 0.3257, 0.9233, 0.9901], ["H", "2a", 0.3964, 0.9658, 0.4838], ["H", "2a", 0.4107, 0.6004, 0.0122], ["H", "2a", 0.4601, 0.8414, 0.8395], ["H", "2a", 0.4488, 0.3438, 0.7339], ["O", "2a", 0.0552, 0.9098, 0.2187], ["O", "2a", 0.1746, 0.2408, 0.1516], ["O", "2a", 0.189, 0.9002, 0.7809], ["O", "2a", 0.2081, 0.6739, 0.539], ["O", "2a", 0.2355, 0.2433, 0.6962], ["O", "2a", 0.2807, 0.283, 0.3958], ["O", "2a", 0.3485, 0.5922, 0.3251], ["O", "2a", 0.442, 0.9179, 0.2506], ["N", "2a", 0.1291, 0.6203, 0.0266]], "relaxed_in": "r²SCAN+rVV10", "starting_structure": "a measured one from the Crystallography Open Database"}, "values": {"static_permittivity": 4.39, "electronic_permittivity": 2.4, "ionic_permittivity": 1.99, "refractive_index": 1.55, "principal_refractive_indices": [1.5, 1.566, 1.581], "birefringence": 0.081, "reflectance_below_the_gap": 0.046, "electronic_polarisability_Å3_per_formula_unit": 18.0, "static_permittivity_tensor": [[3.83, 0, 0.07], [0, 5.33, 0], [0.07, 0, 4.02]], "electronic_permittivity_tensor": [[2.25, 0, 0], [0, 2.5, 0], [0, 0, 2.45]], "born_charges_e": [{"site": "C1", "mean": 0.45, "tensor": [[0.62, 0.22, 0.43], [0.08, 0.19, 0.49], [0.45, 0.33, 0.53]]}, {"site": "C2", "mean": 1.62, "tensor": [[0.57, 0.22, 0.76], [0.59, 1.72, 0.17], [0.6, 0.07, 2.57]]}, {"site": "C3", "mean": 1.54, "tensor": [[0.77, -0.22, -0.8], [-0.16, 1.97, 0.49], [-1.0, 0.12, 1.88]]}, {"site": "C4", "mean": 0.3, "tensor": [[0.55, 0.16, -0.28], [0.12, 0.06, -0.05], [-0.34, 0.05, 0.29]]}, {"site": "C5", "mean": 0.39, "tensor": [[0.61, 0.04, -0.44], [-0.03, -0.09, -0.03], [-0.42, 0.16, 0.66]]}, {"site": "C6", "mean": 0.58, "tensor": [[0.57, -0.19, 0.33], [-0.23, 0.4, -0.34], [0.46, -0.26, 0.77]]}, {"site": "H1", "mean": 0.71, "tensor": [[1.21, -0.5, -0.28], [-0.49, 0.62, 0.21], [-0.21, 0.15, 0.3]]}, {"site": "H2", "mean": 0.58, "tensor": [[0.76, -0.12, 0.45], [-0.07, 0.34, -0.02], [0.54, -0.11, 0.64]]}, {"site": "H3", "mean": 0.03, "tensor": [[0.1, -0.06, -0.01], [-0.06, 0.06, -0.08], [0.01, 0, -0.08]]}, {"site": "H4", "mean": 0.52, "tensor": [[0.23, -0.11, -0.06], [-0.13, 0.67, 0.36], [-0.06, 0.45, 0.65]]}, {"site": "H5", "mean": 0.48, "tensor": [[0.25, 0, 0.03], [-0.05, 0.75, -0.21], [0.08, -0.34, 0.43]]}, {"site": "H6", "mean": 0.62, "tensor": [[0.31, 0.02, -0.11], [0.05, 0.48, 0.31], [-0.11, 0.46, 1.06]]}, {"site": "H7", "mean": 0.64, "tensor": [[0.35, 0.02, -0.03], [0.01, 0.28, -0.02], [-0.16, -0.12, 1.3]]}, {"site": "H8", "mean": 0.65, "tensor": [[0.29, 0.01, -0.02], [0.11, 1.25, -0.35], [-0.07, -0.38, 0.41]]}, {"site": "H9", "mean": 0.07, "tensor": [[0.13, -0.05, 0.02], [-0.08, 0.06, -0.03], [-0.01, -0.03, 0.03]]}, {"site": "H10", "mean": 1.05, "tensor": [[0.4, 0.32, -0.03], [0.44, 2.51, -0.4], [0.09, 0.21, 0.23]]}, {"site": "H11", "mean": 0.05, "tensor": [[0.09, 0, -0.02], [0.06, -0.02, -0.01], [0.02, -0.04, 0.09]]}, {"site": "H12", "mean": -0.02, "tensor": [[0.04, -0.02, 0.05], [-0.04, 0.06, -0.03], [-0.01, -0.06, -0.15]]}, {"site": "H13", "mean": 0.05, "tensor": [[-0.01, -0.03, -0.07], [-0.02, 0.1, 0.08], [-0.03, 0.06, 0.06]]}, {"site": "H14", "mean": -0.02, "tensor": [[-0.12, -0.01, 0.07], [0.01, 0.07, 0.05], [-0.03, 0.07, 0]]}, {"site": "H15", "mean": 0.63, "tensor": [[1.06, 0.33, 0.12], [0.24, 0.54, 0.04], [0.05, 0.03, 0.29]]}, {"site": "O1", "mean": -1.18, "tensor": [[-1.37, -0.37, -0.23], [-0.35, -1.21, -0.23], [-0.18, -0.36, -0.97]]}, {"site": "O2", "mean": -1.35, "tensor": [[-0.84, 0, -0.57], [-0.12, -1.17, 0.24], [-0.42, 0.49, -2.04]]}, {"site": "O3", "mean": -1.13, "tensor": [[-0.81, 0.05, -0.21], [0.08, -1.18, 0.26], [-0.28, 0.09, -1.4]]}, {"site": "O4", "mean": -1.22, "tensor": [[-0.89, -0.19, 0.55], [-0.01, -1.01, -0.18], [0.73, 0.15, -1.77]]}, {"site": "O5", "mean": -1.31, "tensor": [[-1.4, 0.07, 0.06], [0.02, -1.31, 0.1], [0.18, 0.15, -1.22]]}, {"site": "O6", "mean": -1.58, "tensor": [[-0.77, -0.49, -0.37], [-0.56, -2.18, -0.24], [-0.43, -0.67, -1.79]]}, {"site": "O7", "mean": -1.42, "tensor": [[-0.67, 0.22, 0.33], [0.01, -2.52, -0.29], [0.27, -0.67, -1.06]]}, {"site": "O8", "mean": -1.01, "tensor": [[-1.35, 0.16, 0.34], [0.09, -0.75, 0], [0.35, 0.01, -0.94]]}, {"site": "N", "mean": -0.71, "tensor": [[-0.7, 0.04, -0.01], [0.02, -0.69, -0.01], [-0.07, 0, -0.75]]}], "infrared_active_frequencies_cm-1": [53, 60, 72, 75, 76, 80, 88, 98, 102, 106, 109, 110, 118, 124, 127, 130, 132, 134, 138, 152, 156, 169, 171, 184, 186, 187, 193, 216, 216, 231, 239, 246, 256, 262, 266, 278, 286, 288, 294, 327, 328, 360, 368, 369, 371, 408, 415, 466, 479, 503, 511, 525, 525, 557, 559, 598, 599, 633, 634, 665, 665, 702, 705, 749, 750, 804, 805, 817, 821, 832, 836, 852, 852, 876, 877, 882, 885, 898, 898, 904, 910, 924, 927, 957, 959, 998, 1000, 1006, 1012, 1017, 1025, 1078, 1079, 1097, 1098, 1137, 1139, 1157, 1159, 1178, 1183, 1238, 1241, 1250, 1251, 1259, 1274, 1297, 1303, 1307, 1309, 1331, 1333, 1344, 1345, 1361, 1362, 1389, 1390, 1401, 1404, 1415, 1419, 1448, 1450, 1470, 1470, 1483, 1484, 1491, 1495, 1501, 1503, 1511, 1512, 1551, 1564, 1572, 1579, 1645, 1657, 1666, 1667, 1676, 1678, 1682, 1686, 1947, 1960, 2981, 2981, 3010, 3011, 3033, 3040, 3049, 3050, 3087, 3088, 3096, 3099, 3109, 3116, 3158, 3158, 3186, 3197, 3211, 3219, 3232, 3235, 3288, 3295, 3324, 3324, 3421, 3425], "permittivity_that_each_adds": [0.06, 0.02, 0.03, 0.01, 0.0, 0.0, 0.02, 0.02, 0.06, 0.0, 0.12, 0.0, 0.01, 0.05, 0.0, 0.1, 0.0, 0.04, 0.02, 0.02, 0.02, 0.0, 0.03, 0.0, 0.01, 0.01, 0.07, 0.09, 0.02, 0.0, 0.0, 0.0, 0.03, 0.04, 0.05, 0.0, 0.06, 0.0, 0.08, 0.07, 0.01, 0.01, 0.02, 0.0, 0.03, 0.1, 0.0, 0.01, 0.0, 0.02, 0.0, 0.0, 0.0, 0.01, 0.02, 0.04, 0.0, 0.0, 0.0, 0.01, 0.0, 0.0, 0.0, 0.0, 0.0, 0.0, 0.0, 0.01, 0.01, 0.0, 0.0, 0.01, 0.0, 0.0, 0.0, 0.0, 0.01, 0.0, 0.0, 0.0, 0.0, 0.01, 0.02, 0.0, 0.01, 0.0, 0.0, 0.0, 0.01, 0.0, 0.0, 0.01, 0.0, 0.0, 0.01, 0.0, 0.01, 0.0, 0.0, 0.0, 0.0, 0.0, 0.02, 0.0, 0.0, 0.01, 0.0, 0.01, 0.02, 0.05, 0.0, 0.0, 0.0, 0.0, 0.0, 0.0, 0.0, 0.0, 0.0, 0.0, 0.0, 0.0, 0.0, 0.0, 0.0, 0.0, 0.0, 0.0, 0.0, 0.01, 0.0, 0.0, 0.0, 0.0, 0.0, 0.01, 0.02, 0.01, 0.01, 0.0, 0.0, 0.0, 0.0, 0.0, 0.0, 0.0, 0.0, 0.07, 0.01, 0.0, 0.0, 0.0, 0.0, 0.0, 0.0, 0.01, 0.0, 0.0, 0.0, 0.0, 0.0, 0.0, 0.01, 0.0, 0.0, 0.0, 0.01, 0.01, 0.0, 0.0, 0.01, 0.01, 0.0, 0.01, 0.0, 0.0, 0.0], "other_optical_frequencies_cm-1": [], "highest_polar_longitudinal_frequency_cm-1": 3433}, "ground_state": {"method": "r²SCAN+rVV10", "program": "dft", "energy_above_hull_meV_per_atom": 132, "magnetic_order": "none"}, "notes_on_the_results": {"notes": ["Of the 1.99 that the ions add to the mean permittivity, 0.12 comes from the vibration at 109 cm⁻¹ (kinetic energy 67% O and 20% C). The polar vibrations' mean frequency, weighted by what each adds and taken over inverse squares, is 183 cm⁻¹. That leaves out those under 72 cm⁻¹, which together add only 0.08.", "The lowest optical vibration's kinetic energy is 53% O and 35% C, and the highest one's 94% H.", "A proton lies in a short hydrogen bond, which harmonic vibrations describe poorly.", "The remaining notes are on the crystal's structure and ground state.", "Its volume ends 5% smaller than in the measured structure from which it began. The calculation leaves out thermal and zero-point expansion."], "on_the_method": {"known_error": "In our tests against measurements, in r²SCAN, electronic permittivities of main-group and closed-shell compounds were typically 4% too high (65 crystals), and static ones under 20 were 4% off (85, mostly measured at room temperature), but no tested crystal was molecular or hydrogen-bonded."}}, "run_times": {"this_property": ["r²SCAN+rVV10 finite-difference Γ-point phonons with their ground state (60 atoms, 3×3×3 k-mesh): 31 min on 16 vCPUs (Intel Xeon).", "r²SCAN DFPT permittivity and Born charges with their ground state (60 atoms, 3×3×3 k-mesh, further k-points of its own for the field's response): 32 s on 16 vCPUs (Intel Xeon).", "Together these used 8.5 vCPU-hours."]}}